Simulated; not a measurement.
{"formula": "CsLiSO4", "space_group": "Pnma", "property": "the elastic constants, and the bulk, shear and Young's moduli, in HSE06", "method": {"name": "small strains in HSE06, starting from the crystal as relaxed in HSE06", "program": "dft", "run_in": "HSE06", "in_general": "The crystal is relaxed in HSE06, with D3 dispersion if its ground state is in HSE06+D3 or has layers, chains or molecules, and strained slightly along each independent direction, in its magnetic order. Each cell's atoms are relaxed on a coarse k-mesh, and r²SCAN's change of stress on a fine one corrects for that, except in magnetic, correlated or nearly gapless insulators. The moduli are Hill's means at 0 K. The DFT code relaxes the crystal and each strained cell's atoms, and gives the stresses. Our own scripts combine them and fit the constants."}, "values": {"bulk_modulus_in_HSE06_in_GPa": null, "shear_modulus_in_HSE06_in_GPa": null, "Young's_modulus_in_HSE06_in_GPa": null}, "structure": {"cell": {"a": 8.849, "b": 5.473, "c": 9.592}, "sites": [["Cs", "4c", 0.0075, 0.25, 0.2104], ["Li", "4c", 0.3273, 0.25, 0.9131], ["S", "4c", 0.2087, 0.25, 0.5786], ["O", "4c", 0.0433, 0.25, 0.5887], ["O", "4c", 0.2756, 0.25, 0.7189], ["O", "8d", 0.2393, 0.5307, 0.0025]], "relaxed_in": "HSE06", "starting_structure": "a measured one from the Crystallography Open Database"}, "notes_on_the_results": {"notes": ["There are no elastic constants in HSE06. The strained cells are first relaxed in r²SCAN, from HSE06's structure. There a strain of about 1% moves atoms by up to 0.32 Å, too far for the stresses to be taken as linear in it. So in that functional, and at that lattice, the crystal is very soft along that motion, or unstable. Atoms of the site O2 move furthest, one of them roughly along b, under the strain ε₁ = +1%, ε₄ = +1.5% (x along a and y in the plane of a and b)."]}, "run_times": {"this_calculation": ["r²SCAN relaxation in a fixed cell for the elastic constants, 7 runs (28 atoms, 54 k-points): from 59 s (9 steps) to 5.1 min (17 steps) on 16 vCPUs, summing to 18 min."]}}